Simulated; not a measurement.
{"formula": "Sc4Ir3Ga", "space_group": "P4/mmm", "property": "orbital make-up of the electronic states", "method": {"name": "r²SCAN, with Löwdin's projections of the states", "program": "our DFT code", "known_error": "In our tests on 61 crystals, our DFT code and VASP agreed within 0.05 eV on a centre and 1 point on a share nine times in ten, but another choice of orbitals often changes a share by 10 to 60% of itself, and typically moves a centre by 0.1 eV, or by 0.3 for an early metal's d and 0.7 for a metal's p."}, "notes": ["Our DFT code projects the states on free atoms' orbitals, made orthogonal by Löwdin's method, and our own script averages over energy, so counts and shares are approximate.", "A shell's centre is the mean energy of the middle 80% of its filled states, over all its element's atoms, and its marks are the means around their 10% and 90% points. Its count includes its share of the bonds, so a formally empty shell has one too.", "Energies are from the Fermi level, and states are counted down to −12 eV, or −17 for Sc 3d, Ga 4s and Ga 4p. A shell may have gaps between its marks, so its centre is a mean and needn't be a level. Weight in a distant band can pull a mark far out, and the centre too.", "Densities of states are of both spins, and are converged to about 5%, except beside narrow peaks and in dips. Those at the Fermi level are averaged over about 0.1 eV, so beside a steep edge they take in its tail.", "The rest of the states lies in shells that aren't named, such as most elements' outer s, or in no orbital, as between the atoms. Most metals' empty p shells aren't projected on, so their neighbours' counts and shares take in part of that weight.", "The d shell of Sc is wide enough to take in part of the neighbours' states, so its weight in the filled states and at the Fermi level can be too high.", "These states are calculated without spin–orbit coupling, which would split Ir 5d."], "caution": "The crystal's structure or ground state is in some doubt; see the notes after the results.", "values": {"filled_shells": {"Sc 3d": {"electrons_per_atom": 1.9, "centre_eV": -2.81, "lower_mark_eV": -5.0, "upper_mark_eV": -0.6}, "Ir 5d": {"electrons_per_atom": 8.0, "centre_eV": -3.13, "lower_mark_eV": -4.4, "upper_mark_eV": -1.9}, "Ga 4s": {"electrons_per_atom": 1.3, "centre_eV": -6.97, "lower_mark_eV": -8.2, "upper_mark_eV": -2.7}, "Ga 4p": {"electrons_per_atom": 2.6, "centre_eV": -2.81, "lower_mark_eV": -5.3, "upper_mark_eV": -0.7}}, "states_at_the_fermi_level_per_eV_per_atom": 0.38, "mean_states_per_eV_per_atom_in_ranges_from_the_fermi_level": {"−1.5 to 0 eV": 0.38, "−0.3 to 0 eV": 0.3, "0 to 0.3 eV": 0.47, "0 to 1.5 eV": 0.72}, "shares_at_the_fermi_level_percent": {"Sc 3d": 40, "Ir 5d": 36, "Ga 4p": 8, "Ga 4s": 2, "the rest": 14}, "states_at_the_fermi_level_per_eV_per_atom_of_its_element": {"Sc 3d": 0.31, "Ir 5d": 0.37, "Ga 4s": 0.058, "Ga 4p": 0.25}}, "structure": {"cell": {"a": 4.602, "c": 6.436}, "sites": [["Sc", "4i", 0, 0.5, 0.2455], ["Ir", "1a", 0, 0, 0], ["Ir", "1b", 0, 0, 0.5], ["Ir", "1c", 0.5, 0.5, 0], ["Ga", "1d", 0.5, 0.5, 0.5]], "relaxed_in": "r²SCAN", "starting_structure": "a calculated one from the Alexandria database"}, "ground_state": {"method": "r²SCAN", "program": "our DFT code", "energy_above_hull_meV_per_atom": 27, "magnetic_order": "ferromagnetic", "kind_of_order_is_decided_in_this_method": false}, "notes_on_the_results": {"notes": ["Within 1.5 eV of the Fermi level the density of states, per eV and atom and averaged over about 0.1 eV, is highest (1.22) at the upper end of that range. Within 1.5 eV of the Fermi level it is lowest (0.24) at −1.35 eV.", "The remaining notes are on the crystal's structure and ground state.", "The magnetic order is undecided, since the lowest states are too close to rank with confidence. DFT often gives a metal weak moments that the real one lacks, so this one's may not be real."]}, "run_times": {"this_property": ["Our DFT code, r²SCAN single point with density of states (8 atoms, 384 k-points, 1,960-point k-mesh for the density of states, spin-polarised): 39 s on 16 vCPUs (AMD EPYC)."]}}